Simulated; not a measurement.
{"formula": "Sr6Y2Ga4O15", "space_group": "C2", "property": "point defect", "of": {"defect": "Eu on Y's site"}, "method": {"name": "HSE06 supercell at one k-point, with the atoms held where r²SCAN left them after a search in PBEsol, and corrected for its size", "program": "VASP 6.6.1, with our DFT code for the band gap and the permittivities, and pydefect 0.10.1 for the correction", "known_error": "Levels of a 4f shell weren't checked against measurement, but in r²SCAN Eu's lay 1.1 and 2.9 eV nearer the valence band, in two crystals, than an empirical model of spectra puts them."}, "notes": ["Charges from +2 to −2 were calculated, in a supercell of 81 atoms whose images lie 9.7 Å apart. There, at one mean-value k-point, away from Γ, VASP relaxed 18 defect structures with PBEsol, and then, with r²SCAN, the best at each charge that the defect held. A relaxation stops, often at its first step in the second functional, once it is predicted to gain under 4 meV more in the first or 8 meV in the second, and that gain is counted. One that runs out of steps may have up to 50 meV left. The size correction (after Kumagai and Oba) uses a static permittivity of 14 to 26 by axis.", "VASP then ran HSE06 on four of the defect's structures and on the perfect cell, with the atoms held. Those are the states that were stable in r²SCAN or might become so, with any other spin that lay lowest in PBEsol but that neither of the two could hold, and the hybrid hasn't tested any other charge. The valence-band top is the perfect cell's highest level, moved by r²SCAN's step from its k-point to the true top, and the gap of 5.2 eV is HSE06's by our DFT code.", "Where Eu has a partly filled d or f shell, its levels are less sure, since its structures and spins come from semilocal functionals, and a hybrid too can misplace such a shell. Spin–orbit coupling is left out, though it is strong in the f shell of Eu.", "Each charge's spin was set by Hund's rule. An electron that might trap itself beside it wasn't sought. Only the nearest neighbours are listed, so longer bonds may be left out.", "The remaining notes are on the crystal's structure and ground state.", "The gap in r²SCAN is typically 20 to 30% too narrow, by our tests."], "caution": "Some of these results are doubtful; see the notes after them.", "values": {"host_band_gap_eV": 5.23, "stable_charges": [1, 0, -1], "transition_levels": [{"charges": "+1/0", "above_valence_band_eV": 0.09, "below_conduction_band_eV": 5.14}, {"charges": "0/-1", "above_valence_band_eV": 4.47, "below_conduction_band_eV": 0.76}]}, "structure": {"cell": {"a": 17.705, "b": 5.808, "c": 7.825, "beta": 90.61}, "sites": [["Sr", "2a", 0, 0, 0], ["Sr", "2b", 0, 0.9406, 0.5], ["Sr", "4c", 0.1581, 0.5839, 0.97], ["Sr", "4c", 0.1764, 0.562, 0.503], ["Y", "4c", 0.1569, 0.0553, 0.2458], ["Ga", "4c", 0.0124, 0.51, 0.2348], ["Ga", "4c", 0.1898, 0.0695, 0.7585], ["O", "2a", 0, 0.5402, 0], ["O", "4c", 0.0404, 0.2116, 0.2696], ["O", "4c", 0.0738, 0.6372, 0.6862], ["O", "4c", 0.0919, 0.718, 0.2659], ["O", "4c", 0.1356, 0.0378, 0.9558], ["O", "4c", 0.1631, 0.0563, 0.5302], ["O", "4c", 0.2331, 0.3515, 0.2222], ["O", "4c", 0.2378, 0.3517, 0.7705]], "relaxed_in": "r²SCAN", "starting_structure": "a guess, made by putting other elements into another crystal's structure, and relaxing or resizing it with learned potentials"}, "ground_state": {"method": "r²SCAN", "program": "our DFT code", "energy_above_hull_meV_per_atom": 0, "magnetic_order": "none"}, "notes_on_the_results": {"notes": ["As the Fermi level rises through the gap, the defect's charge goes from +1 to 0, then −1. (+1/0) lies 0.09 eV above the valence-band top and 5.14 eV below the conduction-band bottom. (0/−1) lies 4.47 eV above the valence-band top and 0.76 eV below the conduction-band bottom.", "Counting from the valence-band top, the study from r²SCAN's energies, in the same gap, has (+1/0) at 1.10 eV; (0/−1) at 4.10 eV.", "At a charge of 0, with six unpaired electrons and 99% of the atoms' spin on one Eu, it has 6 O at 2.23 to 2.34 Å, where Y had 6 O at 2.20 to 2.30 Å. At a charge of −1, with seven unpaired electrons and 99% of the atoms' spin on one Eu, it has 6 O at 2.30 to 2.42 Å, where Y had 6 O at 2.20 to 2.30 Å. At a charge of +1, with five unpaired electrons and 86% of the atoms' spin on one Eu, it has 6 O at 2.19 to 2.31 Å, where Y had 6 O at 2.20 to 2.30 Å.", "In HSE06 some of the charge is in a band at a charge of −2, so that state is left out.", "The level (+1/0) lies so near the valence-band top that the charge +1 may not be stable. In the study in r²SCAN, the last hole at a charge of +1 is bound hardly more deeply, if at all, than one that traps itself in the perfect crystal, which gains 1.14 eV with its self-interaction avoided. So it may belong or pass to the host, and that charge may not be stable. HSE06 often makes so wide a gap too narrow, by a few tenths of an eV or, in the widest, by over 2 eV, so levels may lie further from one edge or both than is given, and one just inside the true gap may be missed."]}, "run_times": {"this_property": ["Our DFT code, r²SCAN single point (27 atoms, 24 k-points): 29 s on 4 vCPUs (AMD EPYC).", "Our DFT code, HSE06 single point with band energies (27 atoms, 15 k-points, bands at 2 k-points): 1.8 min on 16 vCPUs (AMD EPYC).", "Our DFT code, r²SCAN single point with band energies (27 atoms, 50 k-points, bands at 4 k-points): 13 s on 16 vCPUs (AMD EPYC).", "Our DFT code, r²SCAN DFPT Γ-point phonons, permittivity and Born charges with their ground state (27 atoms, 24 k-points, further k-points of its own for the field's response): 2.1 min on 16 vCPUs (AMD EPYC).", "pydefect, finite-size charge corrections, 22 runs: 2 to 3 s each on 4 vCPUs, summing to 52 s.", "Its runs, timed or not, include those on the perfect crystal, and the semilocal search for the defect's structures."]}}